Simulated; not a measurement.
{"series": "Au_S in monolayer WS₂", "what_changes": "the biaxial strain", "about": "These values are gathered from the members' own records, and the series may have further members that aren't given here. A pair of members is compared in the methods that have both. The methods disagree on it if two put it in opposite orders, each by more than any stated margin, and it's otherwise too close to tell if one is within that margin. Signs are counted likewise. A percentage is null where the mean size is within the margin. Agreement between methods doesn't show that they're right.", "quantities": [{"quantity": "the neutral defect's formation energy, with every element from its own phase, in eV", "methods_and_checks": ["Plane-wave DFT, of single defects or pairs in free-standing monolayers, in cells of 72 to 252 sites at Γ, with no spin–orbit coupling. Each charge's lowest shape and spin was searched for, and charged cells are corrected to a lone defect. HSE06, r²SCAN+rVV10 and rev-vdW-DF2 are relaxed on their own lattices. The screened hybrid, whose exact exchange follows the sheet's screening, is a single point on HSE06's structure. X_Y is X on a site of Y, v a vacancy, ad an adatom and i an interstitial. The levels missed their lab check, by about 15% of the gap against 12 that were measured on substrates, and ordered those no better than chance. HSE06's type of doping was right in 24 of 26 cases. No formation energy was checked against a measurement."], "members": [{"member": "-2%", "HSE06": 3.74, "r²SCAN+rVV10": 3.9, "rev-vdW-DF2": 3.64}, {"member": "0%", "HSE06": 3.8, "r²SCAN+rVV10": 3.95, "rev-vdW-DF2": 3.69}, {"member": "+2%", "HSE06": 3.79, "r²SCAN+rVV10": 3.93, "rev-vdW-DF2": 3.67}, {"member": "+4%", "HSE06": 3.72, "r²SCAN+rVV10": 3.85, "rev-vdW-DF2": 3.6}], "agreement": {"margin": 0.1, "all methods": {"on_each_member's_sign": {"agree": 4, "disagree": 0}, "on_each_pair's_order": {"agree": 0, "disagree": 0, "too_close_to_tell": 6}}, "r²SCAN+rVV10 against HSE06": {"on_each_member's_sign": {"agree": 4, "disagree": 0}, "on_each_pair's_order": {"agree": 0, "disagree": 0, "too_close_to_tell": 6}, "mean_difference": 0.145, "mean_absolute_difference_as_percent_of_the_mean_size": 3.9, "mean_absolute_difference_in_changes_between_members_as_percent_of_their_mean_size": null}, "rev-vdW-DF2 against HSE06": {"on_each_member's_sign": {"agree": 4, "disagree": 0}, "on_each_pair's_order": {"agree": 0, "disagree": 0, "too_close_to_tell": 6}, "mean_difference": -0.113, "mean_absolute_difference_as_percent_of_the_mean_size": 3.0, "mean_absolute_difference_in_changes_between_members_as_percent_of_their_mean_size": null}}}, {"quantity": "the (+1/0) level, in eV above the middle of each method's own gap", "methods_and_checks": ["Plane-wave DFT, of single defects or pairs in free-standing monolayers, in cells of 72 to 252 sites at Γ, with no spin–orbit coupling. Each charge's lowest shape and spin was searched for, and charged cells are corrected to a lone defect. HSE06, r²SCAN+rVV10 and rev-vdW-DF2 are relaxed on their own lattices. The screened hybrid, whose exact exchange follows the sheet's screening, is a single point on HSE06's structure. X_Y is X on a site of Y, v a vacancy, ad an adatom and i an interstitial. The levels missed their lab check, by about 15% of the gap against 12 that were measured on substrates, and ordered those no better than chance. HSE06's type of doping was right in 24 of 26 cases. No formation energy was checked against a measurement."], "members": [{"member": "-2%", "note": "HSE06's gap is 2.55 eV.", "HSE06": -0.2, "screened hybrid": -0.18, "r²SCAN+rVV10": -0.18, "rev-vdW-DF2": -0.15}, {"member": "0%", "note": "HSE06's gap is 2.36 eV.", "HSE06": -0.17, "screened hybrid": -0.16, "r²SCAN+rVV10": -0.16, "rev-vdW-DF2": -0.19}, {"member": "+2%", "note": "HSE06's gap is 1.87 eV.", "HSE06": -0.18, "screened hybrid": -0.17, "r²SCAN+rVV10": -0.2, "rev-vdW-DF2": -0.18}, {"member": "+4%", "note": "HSE06's gap is 1.38 eV.", "HSE06": -0.24, "screened hybrid": -0.22, "r²SCAN+rVV10": -0.26, "rev-vdW-DF2": -0.23}], "agreement": {"margin": 0.1, "all methods": {"on_each_member's_sign": {"agree": 4, "disagree": 0}, "on_each_pair's_order": {"agree": 0, "disagree": 0, "too_close_to_tell": 6}}, "screened hybrid against HSE06": {"on_each_member's_sign": {"agree": 4, "disagree": 0}, "on_each_pair's_order": {"agree": 0, "disagree": 0, "too_close_to_tell": 6}, "mean_difference": 0.015, "mean_absolute_difference_as_percent_of_the_mean_size": 7.6, "mean_absolute_difference_in_changes_between_members_as_percent_of_their_mean_size": null}, "r²SCAN+rVV10 against HSE06": {"on_each_member's_sign": {"agree": 4, "disagree": 0}, "on_each_pair's_order": {"agree": 0, "disagree": 0, "too_close_to_tell": 6}, "mean_difference": -0.0025, "mean_absolute_difference_as_percent_of_the_mean_size": 8.9, "mean_absolute_difference_in_changes_between_members_as_percent_of_their_mean_size": null}, "rev-vdW-DF2 against HSE06": {"on_each_member's_sign": {"agree": 4, "disagree": 0}, "on_each_pair's_order": {"agree": 0, "disagree": 0, "too_close_to_tell": 6}, "mean_difference": 0.01, "mean_absolute_difference_as_percent_of_the_mean_size": 10.1, "mean_absolute_difference_in_changes_between_members_as_percent_of_their_mean_size": null}}}, {"quantity": "the (0/-1) level, in eV above the middle of each method's own gap", "methods_and_checks": ["Plane-wave DFT, of single defects or pairs in free-standing monolayers, in cells of 72 to 252 sites at Γ, with no spin–orbit coupling. Each charge's lowest shape and spin was searched for, and charged cells are corrected to a lone defect. HSE06, r²SCAN+rVV10 and rev-vdW-DF2 are relaxed on their own lattices. The screened hybrid, whose exact exchange follows the sheet's screening, is a single point on HSE06's structure. X_Y is X on a site of Y, v a vacancy, ad an adatom and i an interstitial. The levels missed their lab check, by about 15% of the gap against 12 that were measured on substrates, and ordered those no better than chance. HSE06's type of doping was right in 24 of 26 cases. No formation energy was checked against a measurement."], "members": [{"member": "-2%", "note": "HSE06's gap is 2.55 eV.", "HSE06": 0.9, "screened hybrid": 0.92, "r²SCAN+rVV10": 0.92, "rev-vdW-DF2": 0.93}, {"member": "0%", "note": "HSE06's gap is 2.36 eV.", "HSE06": 0.88, "screened hybrid": 0.9, "r²SCAN+rVV10": 0.88, "rev-vdW-DF2": 0.87}, {"member": "+2%", "note": "HSE06's gap is 1.87 eV.", "HSE06": 0.81, "screened hybrid": 0.83, "r²SCAN+rVV10": 0.77, "rev-vdW-DF2": 0.81}, {"member": "+4%", "note": "HSE06's gap is 1.38 eV.", "HSE06": 0.67, "screened hybrid": 0.68, "r²SCAN+rVV10": 0.62, "rev-vdW-DF2": 0.66}], "agreement": {"margin": 0.1, "all methods": {"on_each_member's_sign": {"agree": 4, "disagree": 0}, "on_each_pair's_order": {"agree": 3, "disagree": 0, "too_close_to_tell": 3}}, "screened hybrid against HSE06": {"on_each_member's_sign": {"agree": 4, "disagree": 0}, "on_each_pair's_order": {"agree": 3, "disagree": 0, "too_close_to_tell": 3}, "mean_difference": 0.0175, "mean_absolute_difference_as_percent_of_the_mean_size": 2.1, "mean_absolute_difference_in_changes_between_members_as_percent_of_their_mean_size": 3.9}, "r²SCAN+rVV10 against HSE06": {"on_each_member's_sign": {"agree": 4, "disagree": 0}, "on_each_pair's_order": {"agree": 3, "disagree": 0, "too_close_to_tell": 3}, "mean_difference": -0.0175, "mean_absolute_difference_as_percent_of_the_mean_size": 3.4, "mean_absolute_difference_in_changes_between_members_as_percent_of_their_mean_size": 32.9}, "rev-vdW-DF2 against HSE06": {"on_each_member's_sign": {"agree": 4, "disagree": 0}, "on_each_pair's_order": {"agree": 3, "disagree": 0, "too_close_to_tell": 3}, "mean_difference": 0.0025, "mean_absolute_difference_as_percent_of_the_mean_size": 1.5, "mean_absolute_difference_in_changes_between_members_as_percent_of_their_mean_size": 17.1}}}]}